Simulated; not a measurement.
{"material": "amorphous TiO₂", "defect": "F in place of O", "method": "These results are calculated by density functional theory, in the hybrid HSE06 unless a key names another functional. The film is modelled by 6 periodic cells, with no surface, which were chosen from 8 for a low energy and a wide gap. First the learned potential PET-MAD-S 1.6 quenched them from the melt at about 50 K/ps, with springs to keep hot anions from pairing. r²SCAN then aged each by keeping whichever of over 100 local disturbances lowered it, and r²SCAN+rVV10 relaxed it to zero stress. Plain r²SCAN then relaxed its atoms once more. Each site is a random O atom of a cell. The film only relaxes about the defect, and isn't melted or annealed with it, so an impurity that was there during growth may be bonded otherwise. Our plane-wave PAW DFT code relaxed each charge at fixed volume and spin, first in r²SCAN (500 eV) from distorted starts and from the neighbouring charges' structures, and then in HSE06 (450 eV) from the best of those, at Γ. Spin–orbit coupling and zero-point motion are left out. Charged cells have Kumagai and Oba's correction, and vertical levels that of Gake et al., both in our own code, with the film's dielectric constants from perturbation theory in r²SCAN, at Γ in one to three of its cells.", "known_error": "In our tests, mostly on vacancies, H and main-group guests in oxides and nitrides, a site's thermodynamic level in HSE06 moved by 0.05 eV in VASP at the same structures (root mean square), by 0.2 in a cell four times as large, and by 0.2 with 60% more starts, which moved a mean of six sites by 0.1. Most hardly moved, and a few by 1 eV or more. Those starts moved HSE06's vertical levels by 0.4 eV, and formation energies in both HSE06 and r²SCAN by 0.2, apart from two sites in Si₃N₄. Where we compared them, HSE06's gaps of such cells lay from about 1.5 eV under measured ones (SiO₂ and AlN) to about 1 over (Nb₂O₅), so whether a level near an edge is in a real film's gap isn't settled.", "check_against_measurements": "In HSE06, eleven vertical levels in amorphous oxides were 0.9 eV from measured absorption, photoemission and detrapping energies (root mean square), which misses our bar of 0.6, though an absorption also has the attraction that these leave out. The error in a change was 1.2 eV, against 2.1 for predicting none. HSE06's thermodynamic levels in two silicate glasses failed against redox potentials in melts: under 80% of pairs were in order, and changes were worse than predicting none. A melt compensates each charge and these cells don't, and the errors follow the defect's charge, by about 1 eV for each unit.", "definitions": "A level is the Fermi level at which two relaxed charges are equal in energy, whatever barrier lies between them. A vertical level keeps the atoms of its first charge, and has no attraction between electron and hole. Each method's edges are its own highest filled and lowest empty levels of the same cell with nothing added. They can be tail states, and they and the film's own traps can lie on the miscoordinated atoms that a fast quench leaves. U is the level at which a charge gains an electron less that at which it loses one. It is given only at sites where every carrier is on or beside the defect, so its mean needn't be the difference of the mean levels. A carrier counts as spread if under about half of it lies in a sphere of 15 atoms' volume. So small a cell can't hold a shallow, hydrogen-like state. A state with no unpaired electron is spin-restricted. Each method has its own state of each charge, which is the lowest that it found, except that one with a spread carrier has to be 0.7 eV lower to count, and one with a carrier trapped elsewhere 0.5 eV. Charges that weren't tried can be lower, as the film itself can trap further carriers. A bond is any contact within 0.45 Å of the covalent radii's sum that no third atom bridges at over 80°. Formation energies have the Fermi level at the method's own valence edge, and exchange atoms with F₂ molecules and O₂ molecules. They leave out what the glass itself gained, where undoing the defect shows a gain. An atom's spin or share is that in its Voronoi cell.", "charges_tried": ["+1", "0", "−1"], "site": "3 of 6", "place_angstrom": [7.01, 5.62, 9.1], "bonds_of_the_O_that_was_there_in_r2scan": "Ti at 1.89, Ti at 1.92, Ti at 2.16 Å", "the_host_cells_atoms_by_number_of_bonds_in_r2scan": {"O": {"2": 15, "3": 51, "4": 6}, "Ti": {"5": 11, "6": 23, "7": 2}}, "structure_before_relaxing_made_from_the_r2scan_host": {"lattice_angstrom": [[10.487, 0.106, 0.014], [0.114, 10.981, 0.241], [0.017, 0.239, 10.713]], "positions_angstrom": {"O1": [6.76, 10.45, 10.22], "O2": [5.53, 4.83, 2.28], "O3": [4.77, 5.55, 10.15], "O4": [4.25, 8.07, 8.54], "O5": [6.57, 1.28, 1.33], "O6": [2.35, 3.66, 6.35], "O7": [2.44, 10.53, 4.53], "O8": [0.89, 9.74, 0.11], "O9": [2.96, 9.18, 2.09], "O10": [5.14, 6.14, 7.32], "O11": [2.54, 11.28, 7.85], "O12": [1.26, 11.02, 2.43], "O13": [10.51, 5.24, 1.99], "O14": [5.25, 8.4, 5.93], "O15": [8.03, 5.24, 6.68], "O16": [10.33, 3.77, 10.89], "O17": [1.51, 1.32, -0.18], "O18": [10.34, 4.93, 7.31], "O19": [3.52, 6.74, 1.22], "O20": [10.3, 7.32, 6.8], "O21": [0.78, 2.41, 7.95], "O22": [7.03, 9.34, 4.1], "O23": [3.74, 6.77, 4.85], "O24": [6.07, 3.58, 7.82], "O25": [4.7, 3.18, 0.64], "O26": [0.74, 2.7, 3.22], "O27": [9.84, 6.08, 9.46], "O28": [2.83, 9.12, 6.83], "O29": [0.33, 7.08, 0.6], "O30": [8.21, 10.33, 1.95], "O31": [8.21, 3.77, 2.57], "O32": [4.35, 1.87, 6.59], "O33": [9.52, 1.55, 1.7], "O34": [2.28, 6.34, 6.64], "O35": [9.49, 0.78, 10.05], "O36": [1.32, 7.17, 3.48], "O37": [3.7, 0.89, 0.93], "O38": [1.83, 5.41, 9.43], "O39": [3.73, 10.24, 10.18], "O40": [3.15, 4.97, 3.31], "O41": [10.23, 10.97, 6.58], "O42": [1.46, 1.49, 5.5], "O43": [0.58, 9.13, 5.17], "O44": [6.75, 1.93, 5.93], "O45": [3.51, 2.12, 3.72], "O46": [2.32, 4.02, 0.86], "O47": [6.95, 8.31, 8.52], "O48": [8.75, 9.08, 10.48], "O49": [0.47, 4.95, 4.96], "O50": [6.54, 6.06, 4.81], "O51": [5.69, 9.83, 1.75], "O52": [7.14, 3.56, 0.11], "O53": [5.52, 7.39, 3.0], "O54": [8.14, 7.61, 2.1], "O55": [1.34, 7.93, 8.83], "O56": [5.59, 1.83, 9.49], "O57": [9.43, 2.62, 5.8], "O58": [5.1, 4.12, 5.14], "O59": [5.49, 11.17, 4.68], "O60": [5.88, 7.73, 0.26], "O61": [5.42, 10.62, 7.65], "O62": [3.34, 3.02, 9.01], "O63": [6.24, 2.22, 3.41], "O64": [7.73, 0.83, 7.91], "O65": [9.6, 9.26, 8.29], "O66": [8.37, 7.79, 5.57], "O67": [8.86, 3.25, 8.81], "O68": [8.22, 0.63, 4.18], "O69": [10.38, 9.05, 2.5], "O70": [9.11, 6.4, 3.88], "O71": [7.87, 10.01, 6.6], "Ti72": [10.1, 7.09, 2.41], "Ti73": [6.88, 0.27, 3.06], "Ti74": [0.61, 5.41, 10.81], "Ti75": [2.98, 2.71, 10.76], "Ti76": [8.49, 1.1, 5.98], "Ti77": [5.48, 0.38, 0.22], "Ti78": [4.95, 5.67, 3.89], "Ti79": [7.42, 7.51, 3.91], "Ti80": [9.43, 6.11, 5.74], "Ti81": [3.8, 7.49, 6.71], "Ti82": [4.58, 8.16, 1.65], "Ti83": [1.9, 1.37, 3.67], "Ti84": [1.07, 6.27, 8.04], "Ti85": [3.83, 9.94, 8.34], "Ti86": [7.85, 9.9, 8.75], "Ti87": [0.51, 3.39, 6.18], "Ti88": [2.47, 10.56, 0.81], "Ti89": [1.44, 9.22, 3.44], "Ti90": [6.04, 1.59, 7.64], "Ti91": [1.59, 10.61, 6.23], "Ti92": [5.01, 2.14, 4.78], "Ti93": [0.11, 8.61, 9.93], "Ti94": [6.15, 4.94, 6.49], "Ti95": [5.8, 7.1, 9.22], "Ti96": [2.7, 2.28, 7.46], "Ti97": [3.92, 4.97, 1.14], "Ti98": [9.79, -0.08, 1.13], "Ti99": [6.17, 9.84, 5.77], "Ti100": [9.58, 9.05, 6.4], "Ti101": [9.91, 3.35, 2.09], "Ti102": [5.78, 3.96, 9.72], "Ti103": [6.61, 3.27, 1.87], "Ti104": [2.11, 5.84, 4.5], "Ti105": [8.69, 4.97, 8.52], "Ti106": [7.34, 8.94, 0.95], "Ti107": [10.29, 2.3, 9.58], "F108": [7.01, 5.62, 9.1]}}, "gap_in_hse06_ev": 4.27, "gap_in_r2scan_ev": 3.01, "levels": [{"charges": "+1/0", "above_valence_edge_in_hse06_ev": 3.63, "below_conduction_edge_in_hse06_ev": 0.64, "above_valence_edge_in_r2scan_ev": 2.92, "notes_on_hse06": ["Here the spin changes on the atoms beside the F, and hardly on the F itself."]}, {"charges": "0/−1", "above_valence_edge_in_hse06_ev": 3.59, "below_conduction_edge_in_hse06_ev": 0.68, "above_valence_edge_in_r2scan_ev": 2.79, "notes_on_hse06": ["Here a carrier lies mainly on the film's atoms beyond the defect's first neighbours at charge −1, in a trap that the film has anyway or that the defect made."]}, {"charges": "+1/−1", "above_valence_edge_in_hse06_ev": 3.61, "below_conduction_edge_in_hse06_ev": 0.66, "above_valence_edge_in_r2scan_ev": 2.85, "notes_on_hse06": ["Here a carrier lies mainly on the film's atoms beyond the defect's first neighbours at charge −1, in a trap that the film has anyway or that the defect made."]}], "vertical_levels": [{"from_charge": "0", "to_charge": "+1", "above_valence_edge_in_hse06_ev": 2.3, "below_conduction_edge_in_hse06_ev": 1.97}], "states_in_hse06": [{"charge": "+1", "unpaired_electrons": 0, "lowest_of_the_charges_tried_at_fermi_levels": "below 3.61 eV", "formation_energy_in_hse06_ev": -4.06, "formation_energy_in_r2scan_ev": -3.24, "correction_included_in_hse06_ev": 0.03, "bonds_of_the_added_F": "Ti at 1.97, Ti at 2.03 Å", "unpaired_electrons_tried_in_either_method": [0], "starts": {"HSE06": 2, "r²SCAN": 8}, "largest_force_ev_per_angstrom": 0.012, "relaxed_positions_of_atoms_that_moved_over_0.15_angstrom": {"Ti95": [5.72, 7.24, 9.23], "Ti102": [5.65, 3.78, 9.72], "F108": [7.2, 5.86, 9.11]}}, {"charge": "0", "unpaired_electrons": 1, "carriers": "on or beside the defect", "formation_energy_in_hse06_ev": -0.44, "formation_energy_in_r2scan_ev": -0.33, "bonds_of_the_added_F": "Ti at 1.95, Ti at 2.04 Å", "atoms_with_most_spin": [{"atom": "Ti105", "spin": 0.89, "from_the_added_atom_angstrom": 2.0, "bonds": "O at 1.83, O at 2.01, F at 2.04, O at 2.11, O at 2.12, O at 2.43 Å"}], "other_minima": [{"uncorrected_energy_over_this_in_hse06_ev": -0.12, "unpaired_electrons": 1, "carriers": "some trapped elsewhere in the film"}], "unpaired_electrons_tried_in_either_method": [1], "starts": {"HSE06": 4, "r²SCAN": 10}, "largest_force_ev_per_angstrom": 0.028, "relaxed_positions_of_atoms_that_moved_over_0.15_angstrom": {"O10": [5.38, 6.22, 7.38], "O12": [1.15, 10.91, 2.31], "O15": [8.08, 5.26, 6.85], "O16": [10.27, 4.01, 10.58], "O18": [10.44, 4.94, 7.49], "O19": [3.6, 6.66, 1.35], "O26": [0.68, 2.54, 2.86], "O27": [10.08, 6.46, 9.46], "O29": [0.56, 7.06, 0.73], "O31": [8.22, 3.53, 2.33], "O33": [9.67, 1.57, 0.91], "O34": [2.42, 6.31, 6.68], "O35": [9.4, 0.44, 9.69], "O38": [1.99, 5.55, 9.45], "O40": [3.11, 4.89, 3.58], "O42": [1.29, 1.43, 5.29], "O47": [6.99, 8.58, 8.64], "O48": [8.89, 9.15, 10.69], "O52": [7.01, 3.58, -0.06], "O55": [1.46, 8.06, 8.78], "O67": [8.85, 3.02, 8.77], "Ti74": [0.75, 5.52, 10.81], "Ti86": [8.13, 10.21, 8.94], "Ti87": [0.46, 3.39, 6.37], "Ti93": [0.12, 8.35, 9.89], "Ti95": [5.92, 7.37, 9.19], "Ti97": [4.02, 4.97, 0.94], "Ti98": [9.8, -0.3, 0.9], "Ti101": [9.91, 3.3, 1.77], "Ti102": [5.57, 3.73, 9.69], "Ti104": [2.12, 5.84, 4.66], "Ti105": [8.89, 4.85, 8.76], "Ti107": [10.12, 2.14, 9.62], "F108": [7.37, 6.08, 9.34]}}, {"charge": "−1", "unpaired_electrons": 2, "carriers": "some trapped elsewhere in the film", "lowest_of_the_charges_tried_at_fermi_levels": "above 3.61 eV", "formation_energy_in_hse06_ev": 3.15, "formation_energy_in_r2scan_ev": 2.46, "correction_included_in_hse06_ev": 0.04, "bonds_of_the_added_F": "Ti at 1.93, Ti at 2.04 Å", "atoms_with_most_spin": [{"atom": "Ti78", "spin": 0.59, "from_the_added_atom_angstrom": 5.6, "bonds": "O at 1.89, O at 1.89, O at 1.98, O at 2.02, O at 2.04, O at 2.14 Å"}, {"atom": "Ti87", "spin": 0.52, "from_the_added_atom_angstrom": 5.3, "bonds": "O at 1.82, O at 1.98, O at 1.99, O at 2.04, O at 2.13, O at 2.17 Å"}, {"atom": "Ti96", "spin": 0.26, "from_the_added_atom_angstrom": 6.2, "bonds": "O at 1.87, O at 1.91, O at 1.95, O at 1.96, O at 1.96, O at 2.29 Å"}, {"atom": "Ti94", "spin": 0.17, "from_the_added_atom_angstrom": 3.1, "bonds": "O at 1.78, O at 1.86, O at 1.93, O at 2.00, O at 2.00 Å"}], "other_minima": [{"uncorrected_energy_over_this_in_hse06_ev": 0.08, "unpaired_electrons": 2, "carriers": "some away from the defect"}, {"uncorrected_energy_over_this_in_hse06_ev": 0.18, "unpaired_electrons": 0}, {"uncorrected_energy_over_this_in_hse06_ev": 1.21, "unpaired_electrons": 0}], "unpaired_electrons_tried_in_either_method": [0, 2], "starts": {"HSE06": 5, "r²SCAN": 23}, "largest_force_ev_per_angstrom": 0.051, "relaxed_positions_of_atoms_that_moved_over_0.15_angstrom": {"O2": [5.54, 4.69, 2.38], "O3": [4.98, 5.56, 9.77], "O6": [2.46, 3.76, 6.13], "O10": [5.29, 6.25, 7.25], "O19": [3.6, 6.51, 1.26], "O23": [3.69, 6.62, 4.99], "O25": [4.55, 3.26, 0.64], "O34": [2.35, 6.26, 6.86], "O36": [1.34, 7.28, 3.38], "O38": [1.87, 5.47, 9.57], "O40": [3.16, 4.84, 3.42], "O46": [2.19, 3.9, 0.94], "O50": [6.69, 6.09, 4.78], "O52": [7.0, 3.64, 0.03], "Ti72": [10.29, 7.09, 2.5], "Ti84": [1.07, 6.29, 8.19], "Ti97": [3.72, 4.78, 1.66], "Ti102": [5.6, 3.86, 9.71], "Ti104": [2.31, 5.24, 5.09], "Ti105": [8.85, 4.92, 8.43], "F108": [7.36, 5.96, 9.08]}}]}